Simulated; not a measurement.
{"formula": "FePd4Zn", "space_group": "P4/mmm", "property": "electric field gradients and quadrupole couplings", "method": {"name": "r²SCAN", "program": "our DFT code", "known_error": "In our tests on 74 crystals, none a known magnet or with a U, 83 quadrupole couplings lay typically 10% from the measured ones, but small ones can be far off, and in four salts with nearly degenerate d orbitals Fe's Mössbauer splittings were mostly 1.6 to 3 times too large."}, "notes": ["The gradients are for atoms at rest. Vzz is the tensor's principal value of largest size. A coupling is the size of eQVzz/h, for the isotope's tabulated quadrupole moment Q (Stone, IAEA, INDC(NDS)-0833, 2021). A site's number counts its element's sites in the structure's order.", "The gradients are those of the magnetic state, whose order, uneven filling of the orbitals or slight distortion can give a site a gradient or an asymmetry that the structure's symmetry forbids. Where it makes a site's atoms differ, the largest is given. An NQR line leaves out the hyperfine field of that order, which would split it.", "The remaining notes are on the crystal's structure and ground state.", "r²SCAN puts the magnetic metals Cr, Fe and Co too low in energy beside many of their compounds, so one that has been made can seem unstable, most of all where that element is among its competing phases.", "r²SCAN can give a metal moments that are too large, or that the real one lacks, and can choose the wrong order."], "caution": "Some of these results are doubtful; see the notes after them.", "values": {"sites": {"Fe": {"Vzz_1e21_V_per_m2": 1.0, "asymmetry": 0.0}, "Pd1": {"Vzz_1e21_V_per_m2": 2.03, "asymmetry": 0.0, "isotope": "105Pd", "quadrupole_coupling_size_MHz": 32.4, "highest_NQR_line_MHz": 9.73}, "Pd2": {"Vzz_1e21_V_per_m2": -0.89, "asymmetry": 0.0, "isotope": "105Pd", "quadrupole_coupling_size_MHz": 14.2, "highest_NQR_line_MHz": 4.26}, "Zn": {"Vzz_1e21_V_per_m2": -0.84, "asymmetry": 0.0, "Vzz_axis": "along c", "isotope": "67Zn", "quadrupole_coupling_size_MHz": 2.48, "highest_NQR_line_MHz": 0.744}}}, "structure": {"cell": {"a": 2.896, "c": 10.226}, "sites": [["Fe", "1a", 0, 0, 0], ["Pd", "2g", 0, 0, 0.3452], ["Pd", "2h", 0.5, 0.5, 0.1548], ["Zn", "1d", 0.5, 0.5, 0.5]], "relaxed_in": "r²SCAN", "starting_structure": "a calculated one from the Alexandria database"}, "ground_state": {"method": "r²SCAN", "program": "our DFT code", "energy_above_hull_meV_per_atom": 11, "magnetic_order": "antiferromagnetic", "kind_of_order_is_decided_in_this_method": false}, "notes_on_the_results": {"notes": ["The gradient at Pd1 and Pd2 is what is left of large parts that cancel. In our repeats of gradients over 0.3 × 10²¹ V/m² that passed our other checks, our DFT code's and VASP's sizes differed by over a quarter at 3 of 36 sites of Pd and 12 of 55 of Pt.", "At Fe, Pd1 and Pd2, a coarser mesh of k-points may change the gradient by up to a quarter, or by 0.04 × 10²¹ V/m² where it is small.", "The remaining notes are on the crystal's structure and ground state.", "The magnetic order is undecided, since the lowest states are too close to rank with confidence."]}, "run_times": {"this_property": ["Our DFT code, r²SCAN single point with electric field gradients, 2 runs (12 atoms, spin-polarised): 23 s (576 k-points) and 29 s (1,156 k-points) on 16 vCPUs (AMD EPYC)."]}}